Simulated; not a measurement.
{"material": "amorphous ZnSnO₃", "defect": "La in place of Sn", "method": "These results are calculated by density functional theory, in the hybrid HSE06 unless a key names another functional. The film is modelled by 6 periodic cells, with no surface, which were chosen from 8 for a low energy and a wide gap. First the learned potential PET-MAD-S 1.6 quenched them from the melt at about 60 K/ps, with springs to keep hot anions from pairing. r²SCAN then aged each by keeping whichever of over 100 local disturbances lowered it, and r²SCAN+rVV10 relaxed it to zero stress. Plain r²SCAN then relaxed its atoms once more. Each site is a random Sn atom of a cell. The film only relaxes about the defect, and isn't melted or annealed with it, so an impurity that was there during growth may be bonded otherwise. Our plane-wave PAW DFT code relaxed each charge at fixed volume and spin, first in r²SCAN (500 eV) from distorted starts and from the neighbouring charges' structures, and then in HSE06 (450 eV) from the best of those, at the k-point (¼, ¼, ¼), with Γ too for the band edges. Spin–orbit coupling and zero-point motion are left out. Charged cells have Kumagai and Oba's correction, and vertical levels that of Gake et al., both in our own code, with the film's dielectric constants from perturbation theory in r²SCAN, at Γ in one to three of its cells.", "known_error": "In our tests, mostly on vacancies, H and main-group guests in oxides and nitrides, a site's thermodynamic level in HSE06 moved by 0.05 eV in VASP at the same structures (root mean square), by 0.2 in a cell four times as large, and by 0.2 with 60% more starts, which moved a mean of six sites by 0.1. Most hardly moved, and a few by 1 eV or more. Those starts moved HSE06's vertical levels by 0.4 eV, and formation energies in both HSE06 and r²SCAN by 0.2, apart from two sites in Si₃N₄. Where we compared them, HSE06's gaps of such cells lay from about 1.5 eV under measured ones (SiO₂ and AlN) to about 1 over (Nb₂O₅), so whether a level near an edge is in a real film's gap isn't settled.", "check_against_measurements": "In HSE06, eleven vertical levels in amorphous oxides were 0.9 eV from measured absorption, photoemission and detrapping energies (root mean square), which misses our bar of 0.6, though an absorption also has the attraction that these leave out. The error in a change was 1.2 eV, against 2.1 for predicting none. HSE06's thermodynamic levels in two silicate glasses failed against redox potentials in melts: under 80% of pairs were in order, and changes were worse than predicting none. A melt compensates each charge and these cells don't, and the errors follow the defect's charge, by about 1 eV for each unit.", "definitions": "A level is the Fermi level at which two relaxed charges are equal in energy, whatever barrier lies between them. A vertical level keeps the atoms of its first charge, and has no attraction between electron and hole. Each method's edges are its own highest filled and lowest empty levels of the same cell with nothing added. They can be tail states, and they and the film's own traps can lie on the miscoordinated atoms that a fast quench leaves. U is the level at which a charge gains an electron less that at which it loses one. It is given only at sites where every carrier is on or beside the defect, and the spin on the La changes in both steps with no bond between anions made or broken, so its mean needn't be the difference of the mean levels. A carrier counts as spread if under about half of it lies in a sphere of 15 atoms' volume. So small a cell can't hold a shallow, hydrogen-like state. A state with no unpaired electron is spin-restricted. Each method has its own state of each charge, which is the lowest that it found, except that one with a spread carrier has to be 0.7 eV lower to count, and one with a carrier trapped elsewhere 0.5 eV. Charges that weren't tried can be lower, as the film itself can trap further carriers. A bond is any contact within 0.45 Å of the covalent radii's sum that no third atom bridges at over 80°. Formation energies have the Fermi level at the method's own valence edge, and exchange atoms with double hcp La and grey Sn. They leave out what the glass itself gained, where undoing the defect shows a gain. If the La held all the change, its formal valence would be the charge plus 4. An atom's spin or share is that in its Voronoi cell.", "charges_tried": ["0", "−1"], "site": "6 of 6", "place_angstrom": [7.26, 6.0, 4.41], "bonds_of_the_Sn_that_was_there_in_r2scan": "O at 1.99, O at 2.03, O at 2.05, O at 2.07, O at 2.12, O at 2.16 Å", "the_host_cells_atoms_by_number_of_bonds_in_r2scan": {"O": {"3": 43, "4": 20}, "Sn": {"5": 6, "6": 15}, "Zn": {"4": 16, "5": 5}}, "structure_before_relaxing_made_from_the_r2scan_host": {"lattice_angstrom": [[10.931, -0.06, -0.038], [-0.057, 10.764, -0.009], [-0.039, -0.009, 11.216]], "positions_angstrom": {"O1": [8.85, 0.82, 0.41], "O2": [0.03, 9.98, 2.48], "O3": [3.78, 0.92, 6.0], "O4": [9.13, 6.54, 5.35], "O5": [6.94, 2.47, 2.72], "O6": [0.09, 7.4, 3.5], "O7": [7.5, 9.18, 10.05], "O8": [3.66, 3.14, 4.32], "O9": [6.67, 7.82, 4.94], "O10": [1.49, 5.23, 7.82], "O11": [2.49, 6.38, 4.69], "O12": [9.9, 8.09, 0.79], "O13": [5.19, 1.1, 9.05], "O14": [1.04, 8.43, 9.97], "O15": [1.39, 2.72, 6.97], "O16": [0.16, 9.62, 6.33], "O17": [8.4, 1.33, 8.66], "O18": [10.15, 7.43, 7.9], "O19": [6.67, 2.05, 6.4], "O20": [10.23, 5.59, 9.91], "O21": [7.55, 6.45, 10.49], "O22": [5.57, 5.61, 3.37], "O23": [9.93, 2.51, 2.31], "O24": [7.69, 4.59, 1.11], "O25": [5.06, 8.12, 0.39], "O26": [9.46, 3.15, 10.82], "O27": [7.79, 9.44, 2.19], "O28": [5.07, 5.14, 11.92], "O29": [5.25, 8.93, 8.5], "O30": [4.6, 8.67, 2.99], "O31": [5.09, 5.97, 9.47], "O32": [0.3, 4.28, 4.61], "O33": [3.5, 3.14, 10.13], "O34": [3.05, 5.8, 2.16], "O35": [7.09, 6.81, 7.83], "O36": [1.99, 7.91, 7.73], "O37": [4.65, 6.7, 6.61], "O38": [9.16, 1.73, 5.3], "O39": [0.8, 2.66, 9.71], "O40": [2.32, 9.14, 4.65], "O41": [3.38, 0.27, -0.01], "O42": [0.52, 0.4, 0.07], "O43": [6.07, 10.71, 4.37], "O44": [2.33, 0.14, 8.51], "O45": [4.39, 9.18, 6.18], "O46": [8.46, 4.35, 4.12], "O47": [1.25, 1.35, 3.98], "O48": [6.56, 2.66, 10.96], "O49": [4.16, 3.8, 7.36], "O50": [7.84, 9.45, 6.82], "O51": [10.45, 5.29, 1.55], "O52": [6.58, 4.74, 5.91], "O53": [3.79, 0.43, 2.8], "O54": [4.28, 2.77, 1.44], "O55": [10.21, 10.38, 8.95], "O56": [8.44, 6.71, 2.8], "O57": [9.21, 9.49, 4.53], "O58": [6.89, 4.1, 8.69], "O59": [9.34, 4.28, 7.21], "O60": [1.84, 5.34, 10.55], "O61": [5.78, 0.16, 0.94], "O62": [2.3, 8.64, 1.45], "O63": [1.64, 3.3, 1.23], "Sn64": [4.01, 10.29, 4.56], "Sn65": [5.57, 5.25, 7.63], "Sn66": [2.43, 3.54, 8.43], "Sn67": [6.09, 7.77, 9.91], "Sn68": [9.93, 1.39, 9.9], "Sn69": [8.26, 2.65, 1.21], "Sn70": [8.15, 3.34, 5.93], "Sn71": [9.49, 8.31, 6.16], "Sn72": [0.61, 9.2, 0.56], "Sn73": [0.19, 4.24, 11.27], "Sn74": [0.83, 6.62, 9.08], "Sn75": [0.87, 9.58, 8.2], "Sn76": [6.1, 8.25, 6.81], "Sn77": [6.52, 4.71, 10.6], "Sn78": [9.45, 8.53, 2.76], "Sn79": [2.96, 7.67, 6.04], "Sn80": [4.05, 9.67, 1.27], "Sn81": [3.22, 4.43, 0.62], "Sn82": [4.84, 1.62, 10.95], "Sn83": [10.13, 5.52, 3.56], "Zn84": [8.95, 6.29, 0.67], "Zn85": [6.49, 8.99, 3.42], "Zn86": [2.28, 2.12, 5.45], "Zn87": [10.54, 2.41, 4.13], "Zn88": [4.13, 10.63, 7.94], "Zn89": [0.66, 10.25, 4.46], "Zn90": [6.7, 2.13, 8.45], "Zn91": [7.51, 10.12, 0.45], "Zn92": [8.22, 10.15, 8.62], "Zn93": [5.88, 4.02, 2.28], "Zn94": [1.99, 7.36, 3.0], "Zn95": [-0.34, 0.94, 1.79], "Zn96": [8.82, 5.83, 8.37], "Zn97": [3.6, 5.01, 3.98], "Zn98": [4.89, 2.59, 5.84], "Zn99": [4.8, 6.81, 1.9], "Zn100": [5.79, 1.03, 2.75], "Zn101": [7.88, 0.27, 5.33], "Zn102": [1.96, 1.11, 10.2], "Zn103": [0.22, 4.29, 6.56], "Zn104": [2.72, 2.17, 2.69], "La105": [7.26, 6.0, 4.41]}}, "gap_in_hse06_ev": 2.66, "gap_in_r2scan_ev": 1.42, "levels": [{"charges": "0/−1", "above_valence_edge_in_hse06_ev": 1.16, "below_conduction_edge_in_hse06_ev": 1.5, "above_valence_edge_in_r2scan_ev": 0.31, "notes_on_hse06": ["Here a carrier lies mainly on the film's atoms beyond the defect's first neighbours at charge 0, in a trap that the film has anyway or that the defect made."]}], "gained_by_the_glass_itself_in_hse06_ev": 0.02, "states_in_hse06": [{"charge": "0", "unpaired_electrons": 1, "carriers": "some trapped elsewhere in the film", "lowest_of_the_charges_tried_at_fermi_levels": "below 1.16 eV", "formation_energy_in_r2scan_ev": -2.84, "bonds_of_the_added_La": "O at 2.24, O at 2.28, O at 2.37, O at 2.41, O at 2.58, O at 2.74, O at 2.80 Å", "atoms_with_most_spin": [{"atom": "O32", "spin": 0.86, "from_the_added_atom_angstrom": 4.3, "bonds": "Zn at 2.01, Sn at 2.07 Å"}], "other_minima": [{"uncorrected_energy_over_this_in_hse06_ev": 0.85, "unpaired_electrons": 1}], "unpaired_electrons_tried_in_either_method": [1], "starts": {"HSE06": 4, "r²SCAN": 13}, "largest_force_ev_per_angstrom": 0.02, "relaxed_positions_of_atoms_that_moved_over_0.15_angstrom": {"O1": [8.61, 0.87, 0.05], "O2": [0.08, 10.22, 2.46], "O4": [9.7, 6.59, 5.37], "O6": [0.21, 7.69, 3.25], "O7": [7.35, 9.32, 9.88], "O8": [3.75, 3.14, 4.51], "O9": [6.96, 7.82, 5.02], "O10": [1.36, 5.32, 7.75], "O12": [9.78, 8.5, 0.65], "O13": [5.13, 0.74, 9.3], "O15": [1.27, 2.85, 6.88], "O16": [0.29, 9.72, 6.24], "O17": [8.5, 1.54, 8.58], "O18": [10.26, 7.87, 8.0], "O19": [6.46, 1.26, 6.92], "O20": [10.19, 5.69, 9.74], "O22": [5.49, 5.43, 3.38], "O23": [9.75, 2.27, 2.22], "O27": [7.69, 9.68, 2.26], "O29": [5.27, 8.7, 8.43], "O30": [4.66, 8.5, 2.94], "O32": [0.66, 4.67, 4.5], "O33": [3.32, 2.99, 10.17], "O35": [7.19, 6.45, 7.46], "O37": [4.73, 6.51, 6.49], "O38": [8.75, 1.72, 5.57], "O39": [0.69, 2.76, 9.59], "O41": [3.27, 0.33, 0.2], "O42": [0.51, 0.62, 0.1], "O43": [6.13, 10.52, 4.43], "O45": [4.49, 9.04, 6.17], "O46": [9.06, 4.4, 3.9], "O47": [1.5, 1.36, 3.78], "O48": [6.41, 2.71, 11.02], "O49": [4.04, 3.72, 7.56], "O50": [7.99, 9.27, 7.03], "O51": [10.45, 5.51, 1.38], "O52": [6.39, 3.88, 6.19], "O53": [4.04, 0.3, 2.86], "O56": [8.56, 6.99, 2.76], "O58": [7.06, 4.14, 8.76], "O59": [9.22, 4.23, 7.05], "O63": [1.41, 3.34, 1.1], "Sn65": [5.54, 5.07, 7.65], "Sn66": [2.23, 3.62, 8.43], "Sn69": [8.22, 2.61, 1.02], "Sn70": [7.91, 2.72, 7.09], "Sn71": [9.62, 8.41, 6.04], "Sn72": [0.64, 9.42, 0.58], "Sn73": [0.09, 4.39, 11.15], "Sn76": [6.22, 8.11, 6.8], "Sn78": [9.48, 8.83, 2.69], "Sn83": [10.3, 5.85, 3.41], "Zn84": [8.77, 6.42, 0.84], "Zn85": [6.54, 8.7, 3.44], "Zn87": [9.04, 2.49, 3.93], "Zn88": [4.04, 10.85, 7.83], "Zn89": [0.86, 10.29, 4.35], "Zn90": [6.91, 0.41, 8.77], "Zn92": [8.94, 8.99, 8.95], "Zn94": [2.13, 7.48, 3.0], "Zn95": [0.49, 1.51, 2.04], "Zn96": [8.69, 5.49, 8.45], "Zn98": [4.93, 2.45, 6.07], "Zn100": [6.38, 0.63, 2.73], "Zn101": [7.72, 0.08, 5.63], "Zn103": [0.08, 4.39, 6.4], "Zn104": [3.18, 2.04, 2.95], "La105": [7.38, 5.59, 4.8]}}, {"charge": "−1", "unpaired_electrons": 0, "lowest_of_the_charges_tried_at_fermi_levels": "above 1.16 eV", "formation_energy_in_r2scan_ev": -2.53, "correction_included_in_hse06_ev": -0.03, "bonds_of_the_added_La": "O at 2.17, O at 2.27, O at 2.37, O at 2.46, O at 2.69, O at 2.79, O at 2.84, O at 3.08, O at 3.18 Å", "other_minima": [{"uncorrected_energy_over_this_in_hse06_ev": 0.12, "unpaired_electrons": 0}], "unpaired_electrons_tried_in_either_method": [0], "starts": {"HSE06": 3, "r²SCAN": 8}, "largest_force_ev_per_angstrom": 0.016, "relaxed_positions_of_atoms_that_moved_over_0.15_angstrom": {"O1": [8.67, 0.86, 0.17], "O2": [0.15, 10.13, 2.49], "O4": [9.75, 6.44, 5.44], "O6": [0.18, 7.56, 3.33], "O7": [7.41, 9.29, 9.89], "O8": [3.53, 3.25, 4.4], "O9": [7.02, 7.73, 5.03], "O10": [1.31, 5.31, 7.75], "O12": [9.83, 8.49, 0.65], "O13": [5.18, 0.77, 9.3], "O15": [1.18, 2.84, 6.83], "O16": [0.33, 9.67, 6.24], "O17": [8.49, 1.54, 8.67], "O18": [10.34, 7.84, 8.01], "O19": [6.64, 0.97, 6.94], "O20": [10.18, 5.66, 9.72], "O22": [5.48, 5.41, 3.36], "O23": [9.76, 2.22, 2.35], "O27": [7.75, 9.66, 2.27], "O28": [4.93, 5.06, 11.85], "O29": [5.35, 8.68, 8.43], "O30": [4.73, 8.44, 2.92], "O33": [3.29, 2.97, 10.14], "O34": [2.91, 5.75, 2.09], "O35": [7.17, 6.38, 7.5], "O37": [4.75, 6.46, 6.48], "O38": [8.83, 1.74, 5.54], "O39": [0.66, 2.75, 9.59], "O40": [2.51, 9.13, 4.65], "O41": [3.3, 0.28, 0.2], "O42": [0.55, 0.6, 0.12], "O43": [6.22, 10.43, 4.39], "O45": [4.58, 8.98, 6.14], "O46": [8.76, 4.44, 3.63], "O47": [1.45, 1.39, 3.73], "O48": [6.42, 2.67, 11.07], "O49": [3.95, 3.75, 7.53], "O50": [8.1, 9.13, 7.06], "O51": [10.43, 5.49, 1.4], "O52": [6.27, 3.73, 6.22], "O53": [4.05, 0.26, 2.88], "O56": [8.52, 7.01, 2.78], "O59": [9.06, 4.19, 7.03], "O63": [1.39, 3.34, 1.08], "Sn64": [4.23, 10.24, 4.65], "Sn65": [5.51, 5.02, 7.68], "Sn66": [2.14, 3.56, 8.38], "Sn70": [7.86, 2.58, 7.09], "Sn71": [9.7, 8.3, 6.04], "Sn72": [0.68, 9.4, 0.58], "Sn73": [0.07, 4.4, 11.15], "Sn76": [6.28, 8.07, 6.8], "Sn78": [9.53, 8.77, 2.7], "Sn79": [3.1, 7.61, 6.05], "Sn81": [3.07, 4.34, 0.61], "Sn83": [10.28, 5.7, 3.46], "Zn84": [8.69, 6.33, 0.93], "Zn85": [6.62, 8.59, 3.42], "Zn86": [1.68, 2.85, 5.01], "Zn87": [9.57, 2.77, 4.16], "Zn88": [4.09, 11.08, 7.8], "Zn89": [0.94, 10.34, 4.4], "Zn90": [6.95, 0.26, 8.77], "Zn91": [7.65, 10.02, 0.42], "Zn92": [9.0, 8.97, 8.93], "Zn93": [5.79, 3.87, 2.25], "Zn94": [2.1, 7.49, 3.02], "Zn95": [0.45, 1.44, 2.01], "Zn96": [8.64, 5.4, 8.5], "Zn98": [4.62, 2.65, 5.93], "Zn99": [4.75, 6.66, 1.9], "Zn100": [6.51, 0.54, 2.72], "Zn101": [7.86, 0.04, 5.55], "Zn102": [2.03, 1.25, 10.24], "Zn103": [-0.06, 4.49, 6.45], "Zn104": [3.17, 1.97, 2.93], "La105": [7.31, 5.49, 4.86]}}]}